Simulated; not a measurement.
{"formula": "SrGaSi", "space_group": "P6_3/mmc", "property": "electric field gradients and quadrupole couplings", "method": {"name": "r²SCAN", "program": "dft", "known_error": "In our tests on 74 crystals, 83 quadrupole couplings of various elements lay typically 10% from the measured ones, and within 25% four times in five, though small ones can be far off."}, "caution": "Some of these results are doubtful; see the notes after them.", "structure": {"cell": {"a": 4.176, "c": 18.978}, "sites": [["Sr", "2a", 0, 0, 0], ["Sr", "2b", 0, 0, 0.25], ["Ga", "4f", "1/3", "2/3", 0.1288], ["Si", "4f", "1/3", "2/3", 0.6219]], "relaxed_in": "r²SCAN", "starting_structure": "a calculated one from the Alexandria database"}, "values": {"sites": null}, "ground_state": {"method": "r²SCAN", "program": "dft", "energy_above_hull_meV_per_atom": 0, "magnetic_order": "none"}, "notes_on_the_results": {"notes": ["The gradients are for atoms at rest. Vzz is the tensor's principal value of largest size, in 10²¹ V/m², and η its asymmetry. C_Q is the size of eQVzz/h, for ⁶⁹Ga, which has spin 3/2 and Q = +171 mb (Stone, IAEA, INDC(NDS)-0833, 2021). A site's number counts its element's sites in the structure's order. None is given as a value, since a gradient at Ga didn't settle.", "The gradient at Ga didn't settle, since its Vzz of about +0.87 changes by 0.23 on a coarser mesh of k-points.", "Vzz at other sites: Sr1 +1.00, Sr2 +1.42, Si −1.35.", "At another element's site that isn't called unsure, a coarser mesh of k-points may change the gradient by up to a quarter, or by 0.04 × 10²¹ V/m² where it is small."]}, "run_times": {"this_property": ["r²SCAN single point with electric field gradients (12 atoms, 900 k-points): 14 s on 16 vCPUs (Intel Xeon).", "r²SCAN single point with electric field gradients (12 atoms, 432 k-points): 22 s on 4 vCPUs (Intel Xeon).", "Together these used 5.2 vCPU-minutes."]}}